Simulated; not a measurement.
{"formula": "TlMg(SO4)2", "space_group": "R-3", "property": "magnetic ground state among collinear orders", "method": {"name": "r²SCAN", "program": "dft", "known_error": "On insulators without a U in our tests, it told rightly whether a magnet has a net moment or is an antiferromagnet in 124 of 135, missed measured ordered moments by 0.4 μB on average, and gave an order to 9 of 22 that really have none. Its competing phases and elements may have used any of our builds. Put on one zero, their energies agreed within 0.13 meV per atom in nine of ten, but about one magnetic run in fifty ended in another state."}, "notes": ["The moments are spins alone, and a site's is that within a sphere whose radius is about 0.4 of its atom's shortest bond.", "The values with spin–orbit coupling rest on a further run, with no atom moved and the spins started along c. All the others leave it out."], "caution": "Some of these results are doubtful; see the notes after them.", "values": {"magnetic_order": "antiferromagnetic", "kind_of_order_is_decided_in_this_method": true, "net_moment_μB_per_formula_unit": 0.0, "site_moments_μB": {"Tl": [0.21, -0.21]}, "with_spin_orbit": {"sizes_of_spin_moments_μB": {"Tl": 0.21}}, "without_it_on_the_same_k_points": {"sizes_of_spin_moments_μB": {"Tl": 0.21}}, "list_of_orders": [{"order": "parallel spins", "energy_meV_per_magnetic_atom": 0}, {"order": "spins opposed in none of the Tl–Tl pairs at 4.81 Å and all at 7.82 Å", "energy_meV_per_magnetic_atom": 0.1}, {"order": "the ground state's order (spins opposed in 2/3 of the Tl–Tl pairs at 4.81 Å and 2/3 at 7.82 Å)", "energy_meV_per_magnetic_atom": 1.5}, {"order": "spins opposed in 2/3 of the Tl–Tl pairs at 4.81 Å and 1/3 at 7.82 Å", "energy_meV_per_magnetic_atom": 1.9}]}, "structure": {"cell": {"a": 4.799, "c": 21.898}, "sites": [["Tl", "3a", 0, 0, 0], ["Mg", "3b", 0, 0, 0.5], ["S", "6c", 0, 0, 0.244], ["O", "6c", 0, 0, 0.313], ["O", "18f", 0.0311, 0.3854, 0.8906]], "relaxed_in": "r²SCAN", "starting_structure": "a calculated one from the Alexandria database"}, "ground_state": {"method": "r²SCAN", "program": "dft", "energy_above_hull_meV_per_atom": 78}, "notes_on_the_results": {"notes": ["By their coarse meshes of k-points, the list's energies can be several meV off.", "Spins are opposed in 2/3 of the Tl–Tl pairs at 4.80 Å. The spins form alternating (012) layers, 3.9 Å apart.", "This is the lowest state found from nine collinear starts. The list's distances and energies, per Tl, are from rougher runs with fewer k-points, on the structure relaxed from parallel spins. With the two compared states relaxed and with the full k-points, this state lies 4.4 meV per Tl below parallel spins. The list leaves out the state without moments, which lies at +21.", "In its magnetic order, a distortion strains the crystal by up to 0.9% and shifts atoms by up to 0.07 Å, which is averaged out in the structure that is given. Before that averaging, Tl has 12 O at 2.71 to 3.00 Å.", "In r²SCAN, a gap as narrow as this crystal's is often half the real one, or less.", "By the formula's charges, its Tl has a partly filled s shell, so in the real crystal those ions may split into two valences, and have no moments. In our tests the lowest forms of BaBiO₃, SrBiO₃ and BiO₂ had two Bi sites and no moments."]}}